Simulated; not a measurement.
{"formula": "RuAl2", "space_group": "I4/mmm", "property": "Seebeck coefficient against doping and temperature", "of": {"carriers": "electrons"}, "method": {"name": "Boltzmann equation at a constant relaxation time, on HSE06's bands with spin–orbit coupling, as our own script fitted them to its levels and r²SCAN's", "program": "The DFT code and BoltzTraP2 26.3.1", "known_error": "In our tests on five undoped semimetals at 300 K, it had the wrong sign in two, and missed the measured coefficients by 8 to 79 μV/K, while it gave another, Fe₂VAl, a false gap of about 1 eV. In later tests with the DFT code on ScAs and WSi₂, whose bands overlap by over 1 eV, it had the right signs, and missed their small coefficients by up to 7 μV/K. In our tests on 16 doped crystals with gaps under 1 eV in r²SCAN, it missed 66 measured coefficients by 20 μV/K in the median, and nine in ten by under 70."}, "notes": ["BoltzTraP2 interpolated the bands from 507 k-points that symmetry leaves distinct, and misses further points near the edges by about 1 meV.", "In an intermetallic compound of a transition metal, HSE06 can make the gap far too wide.", "The undoped values hang on the gap, and the coefficient above all on the assumption that electrons and holes have the same relaxation time. At 300 K they hold only for a perfect crystal, since a real one's defects can outnumber so few carriers.", "Each mass is that of one parabolic band with as many electrons and the same conductivity or Seebeck coefficient. Those are of the electrons alone, and count the undoped crystal's own among them.", "The values without an axis are for grains of all orientations side by side.", "While one sign of carrier conducts, the coefficient depends on how the relaxation time changes with energy, and not on its length. The second set of values has scattering in proportion to the density of states, which in doped crystals missed measurements by more, nearly always falling short, and sometimes had the wrong sign.", "Doping only moves the Fermi level in the static crystal's bands, which is crude at 10²¹ per cm³. Phonon drag and polarons are left out, and whether the crystal can be so doped or so heated isn't calculated.", "The remaining notes are on the crystal's structure and ground state.", "A real form can lie above another if it is made at high pressure or temperature. DFT can also misrank two forms, as r²SCAN puts rutile above anatase, and hcp Co above bcc."], "caution": "Some of these results are doubtful; see the notes after them.", "structure": {"cell": {"a": 3.122, "c": 8.445}, "sites": [["Ru", "2a", 0, 0, 0], ["Al", "4e", 0, 0, 0.3409]], "relaxed_in": "r²SCAN", "starting_structure": "a calculated one from the Materials Project"}, "values": {"net_doping_per_cm3": [1e+18, 1e+19, 1e+20, 1e+21], "seebeck_coefficient_microvolt_per_K": {"300 K": [-606, -409, -224, -106], "600 K": [91, -473, -342, -172], "900 K": [176, 47, -360, -214]}, "seebeck_coefficient_with_scattering_by_density_of_states_microvolt_per_K": {"300 K": [-529, -334, -150, -43], "600 K": [418, -66, -244, -104], "900 K": [288, 296, -49, -148]}, "seebeck_coefficient_by_axis_microvolt_per_K": {"a": {"300 K": [-601, -404, -219, -102], "600 K": [29, -479, -336, -167], "900 K": [145, 6, -362, -211]}, "c": {"300 K": [-614, -418, -234, -115], "600 K": [172, -462, -354, -179], "900 K": [213, 100, -356, -220]}}, "conductivity_over_relaxation_time_1e18_per_ohm_m_s": {"300 K": [0.034, 0.33, 3.3, 31], "600 K": [0.15, 0.34, 3.1, 30], "900 K": [1.5, 1.3, 3.2, 29]}, "conductivity_over_relaxation_time_by_axis_1e18_per_ohm_m_s": {"a": {"300 K": [0.034, 0.34, 3.4, 30], "600 K": [0.13, 0.33, 3.0, 29], "900 K": [1.3, 1.1, 3.0, 27]}, "c": {"300 K": [0.032, 0.32, 3.2, 34], "600 K": [0.2, 0.36, 3.3, 34], "900 K": [2.1, 1.7, 3.5, 33]}}, "undoped_seebeck_coefficient_microvolt_per_K": {"300 K": 484, "600 K": 256, "900 K": 188}, "undoped_seebeck_coefficient_with_scattering_by_density_of_states_microvolt_per_K": {"300 K": 772, "600 K": 415, "900 K": 286}, "undoped_seebeck_coefficient_by_axis_microvolt_per_K": {"a": {"300 K": 390, "600 K": 212, "900 K": 158}, "c": {"300 K": 599, "600 K": 310, "900 K": 222}}, "undoped_conductivity_over_relaxation_time_1e18_per_ohm_m_s": {"300 K": 0.00074, "600 K": 0.18, "900 K": 1.6}, "undoped_conductivity_over_relaxation_time_by_axis_1e18_per_ohm_m_s": {"a": {"300 K": 0.00061, "600 K": 0.15, "900 K": 1.3}, "c": {"300 K": 0.00099, "600 K": 0.25, "900 K": 2.1}}, "undoped_carriers_of_each_sign_per_cm3": {"300 K": 4400000000000000.0, "600 K": 1.2e+18, "900 K": 1.1e+19}, "fermi_level_above_the_conduction_band_bottom_eV": {"300 K": [-0.11, -0.05, 0.02, 0.13], "600 K": [-0.26, -0.17, -0.05, 0.1], "900 K": [-0.31, -0.28, -0.14, 0.06]}, "conductivity_mass_in_electron_masses": {"300 K": [0.84, 0.84, 0.85, 0.9], "600 K": [0.89, 0.89, 0.9, 0.93], "900 K": [0.94, 0.94, 0.94, 0.97]}, "seebeck_mass_in_electron_masses": {"300 K": [2.4, 2.4, 2.5, 3.9], "600 K": [3.3, 3.3, 3.3, 3.7], "900 K": [3.5, 3.5, 3.5, 3.6]}, "highest_power_factor_over_relaxation_time_1e10_W_per_m_K2_s": {"300 K": 35, "600 K": 90, "900 K": 130}, "doping_at_that_power_factor_per_cm3": {"300 K": 1e+21, "600 K": 1e+21, "900 K": 1e+21}, "seebeck_coefficient_at_that_power_factor_microvolt_per_K": {"300 K": -106, "600 K": -172, "900 K": -214}, "gap_of_these_bands_eV": 0.45}, "ground_state": {"method": "r²SCAN", "program": "dft", "energy_above_hull_meV_per_atom": 20, "magnetic_order": "none"}, "notes_on_the_results": {"notes": ["The bands are r²SCAN's, corrected by a fit to HSE06's own levels at 78 k-points. Near the edges the fit misses a point that is left out of it by about 2 meV, on average.", "The bands have a gap of 0.45 eV, against an overlap of 0.05 eV in r²SCAN with spin–orbit coupling.", "Within 0.3 eV of their bottom, the conduction bands have minima at a point near k = (0.33, 0.33, 1) (4 valleys) and at a point near k = (0.33, 0, 0.99) (4 valleys, 0.11 eV higher). Here k is in the reciprocal axes of the conventional cell. Valleys with a barrier of under 15 meV between them count as one.", "If the real crystal has a gap, even HSE06 may leave it too narrow or closed, since the structure was relaxed without one, which can move the bonds that set it.", "The undoped crystal's own electrons and holes change the coefficient by 10 μV/K or more up to 10¹⁹ per cm³ at 600 K and up to 10²⁰ at 900 K, and the second set's often at heavier doping and lower temperature too. Those values, of which some even have their sign reversed, hang on the gap, and on giving electrons and holes the same relaxation time.", "The highest power factor is sought among the dopings of 10¹⁷ to 10²¹ per cm³ that give the coefficient the carriers' own sign, and leave the Fermi level within 0.5 eV of the gap. At 300, 600 and 900 K it is still rising at one of those limits.", "The remaining notes are on the crystal's structure and ground state.", "The crystal lies 20 meV per atom above another structure of this formula, one from the Materials Project in space group Fddd.", "The ground state's bands, in r²SCAN, touch or overlap only slightly, and that functional can close a real gap."]}, "run_times": {"this_property": ["r²SCAN+SOC single point with band energies, 5 runs (3 atoms, 1,200 k-points): from 9 s (bands at 17 k-points) to 12 s (bands at 83 k-points) on 4 vCPUs (AMD EPYC), summing to 52 s.", "r²SCAN+SOC single point with band energies, 2 runs (3 atoms, 1,200 k-points): 5 s (bands at 250 k-points) and 8 s (bands at 253 k-points) on 16 vCPUs (AMD EPYC).", "Gaussian-process model of a hybrid's correction to the bands, 3 runs: 1 to 2 s each on 4 vCPUs (AMD EPYC), summing to 4 s.", "HSE06+SOC single point with band energies, 2 runs (3 atoms, 243 k-points, light settings): 18 s (bands at 28 k-points) and 20 s (bands at 20 k-points) on 16 vCPUs (AMD EPYC).", "BoltzTraP2, band interpolation and Boltzmann transport (3 atoms, 2 bands, 507 irreducible k-points): 36 s on 4 vCPUs (AMD EPYC).", "BoltzTraP2, band interpolation and search for valleys (3 atoms, 2 bands, 507 irreducible k-points): 33 s on 4 vCPUs (AMD EPYC).", "Together these used 22 vCPU-minutes."]}}